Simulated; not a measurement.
{"formula": "BaCuNiF7", "space_group": "C2", "property": "surface energy and band edges", "of": {"face": "(0 2 1)", "terminations": ["half a plane of F, with F at 0.31 Å beneath it as cut", "half a plane of F, with 2 F at 0.70 Å and F at 0.80 Å beneath it as cut"]}, "method": {"name": "r²SCAN+U (U = 2.4 eV on Ni) on a slab", "program": "dft"}, "notes": ["The cut leaves half of one plane on each side, and a face that ends in a whole plane can have very different values.", "The cut breaks 12.2 Ba–F (2.62 to 3.02 Å), 4.1 Ni–F (1.98 to 2.05 Å) and 1.4 Cu–F (1.93 Å) bonds per nm², for the two new faces together.", "The slab's two sides differ, so its energy and stress are their means, and any pair of numbers is in the order of the terminations.", "With a U, the d or f electrons at a face may have several states, and no other was sought.", "The slab is bare and stoichiometric. A learned potential (PET-OMat) chose its cut.", "The remaining notes are on the crystal's structure and ground state.", "r²SCAN+U can choose the wrong magnetic order, or give one to a crystal that really has none."], "caution": "Some of these results are doubtful; see the notes after them.", "structure": {"cell": {"a": 10.702, "b": 9.785, "c": 5.472, "beta": 117.38}, "sites": [["Ba", "2a", 0, 0, 0], ["Ba", "2b", 0, 0.3637, 0.5], ["Cu", "4c", 0.1863, 0.5707, 0.1291], ["Ni", "4c", 0.1894, 0.7933, 0.6322], ["F", "2a", 0, 0.4929, 0], ["F", "2b", 0, 0.8766, 0.5], ["F", "4c", 0.1243, 0.2244, 0.2594], ["F", "4c", 0.1261, 0.6337, 0.7671], ["F", "4c", 0.1312, 0.7286, 0.2496], ["F", "4c", 0.1352, 0.1375, 0.7649], ["F", "4c", 0.2443, 0.4722, 0.469], ["F", "4c", 0.2429, 0.4056, 0.0137]], "relaxed_in": "r²SCAN+U (U = 2.4 eV on Ni)", "starting_structure": "a guess, made by putting other elements into another crystal's structure, and relaxing or resizing it with learned potentials", "slab": {"atoms": 200, "thickness_A": 17.2, "surface_cell": {"a": 10.7, "b": 14.68, "gamma": 70.0}}}, "values": {"mean_surface_energy_J_per_m2": null, "ionisation_energy_eV": null, "electron_affinity_eV": null}, "ground_state": {"method": "r²SCAN+U", "program": "dft", "energy_above_hull_meV_per_atom": 0, "magnetic_order": "antiferromagnetic"}, "notes_on_the_results": {"notes": ["Those differ slightly, which adds to the error of any difference between the runs, and can by itself fail a check.", "As cut, the slab has an electric field inside, from a polar cut or from charge that passes between its sides, and it wasn't relaxed. Another termination of this face needn't have one. Such a field tilts a slab's levels, and makes its energy depend on its thickness. So its figures are unreliable, and none is given as a value.", "The remaining notes are on the crystal's structure and ground state.", "The crystal has moments on Cu, which has no U, and in our tests on such compounds the gap in r²SCAN+U was typically a third of HSE06's."], "on_the_method": {"known_error": "None applies, since it gives no value."}}, "run_times": {"this_property": ["The learned potential PET-OMat, first guess at the structure, which DFT may not use (40 atoms): 11 s on 4 vCPUs (AMD EPYC).", "The learned potential PET-OMat, screening and relaxations of candidate slabs, 5 runs: from 13 s (at most 96 atoms) to 9.0 min (at most 200 atoms, 10 faces) on 16 vCPUs (AMD EPYC), summing to 17 min.", "r²SCAN+U single point, 17 runs (spin-polarised): from 61 s (40 atoms, 72 k-points) to 24 min (240 atoms, 6 k-points, cell with vacuum) on 16 vCPUs (AMD EPYC), summing to 2.3 h.", "r²SCAN+U single point, 7 runs (spin-polarised, cell with vacuum): from 12 min (160 atoms, 18 k-points) to 41 min (240 atoms, 18 k-points) on 32 vCPUs, summing to 2.8 h.", "r²SCAN+U relaxation in a fixed cell, 2 runs (6 k-points, spin-polarised, cell with vacuum): 1.7 h (120 atoms, 9 steps) and 4.4 h (160 atoms, 12 steps) on 32 vCPUs.", "r²SCAN+U relaxation in a fixed cell, 5 runs (spin-polarised, cell with vacuum): from 9.6 min (120 atoms, 21 k-points, 5 steps) to 22 min (200 atoms, 12 k-points, 6 steps) on 32 vCPUs (AMD EPYC), summing to 73 min.", "r²SCAN+U relaxation in a fixed cell, 2 runs (80 atoms, spin-polarised, cell with vacuum): 2.8 min (10 k-points, 6 steps) and 4.9 min (21 k-points, 5 steps) on 16 vCPUs (AMD EPYC).", "r²SCAN+U single point with band energies, 2 runs (spin-polarised, cell with vacuum): 35 min (200 atoms, 24 k-points, bands at 14 k-points) and 37 min (240 atoms, 18 k-points, bands at 9 k-points) on 32 vCPUs (AMD EPYC).", "r²SCAN+U single point with band energies, 3 runs (spin-polarised): from 22 s (40 atoms, 16 k-points, bands at 1 k-point) to 20 min (120 atoms, 40 k-points, bands at 22 k-points, cell with vacuum) on 16 vCPUs (AMD EPYC), summing to 21 min.", "HSE06 single point with band energies (40 atoms, 16 k-points, bands at 1 k-point, spin-polarised): 90 s on 32 vCPUs (AMD EPYC).", "HSE06 single point (120 atoms, 4 k-points, spin-polarised, cell with vacuum): 25 min on 16 vCPUs (AMD EPYC).", "HSE06 single point (80 atoms, 8 k-points, spin-polarised, cell with vacuum): 15 min on 32 vCPUs (AMD EPYC).", "r²SCAN+U relaxation in a fixed cell, with its SCF unconverged, 2 runs (160 atoms, 6 k-points, spin-polarised, cell with vacuum): 87 min to 2.7 h each on 32 vCPUs (Intel Xeon).", "r²SCAN+U relaxation in a fixed cell, out of memory (160 atoms, 6 k-points, spin-polarised, cell with vacuum): 23 s on 32 vCPUs (AMD EPYC).", "Together these used 561 vCPU-hours.", "These runs were for 6 cuts of its faces together."]}}